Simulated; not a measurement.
{"formula": "CaBiGaB2O7", "space_group": "Cmm2", "property": "electric field gradients and quadrupole couplings", "method": {"name": "r²SCAN", "program": "dft", "known_error": "In our tests on 74 crystals, 83 quadrupole couplings of various elements lay typically 10% from the measured ones, and within 25% four times in five, though small ones can be far off."}, "notes": ["The gradients are for atoms at rest. Vzz is the tensor's principal value of largest size. A coupling is the size of eQVzz/h, for the isotope's tabulated quadrupole moment Q (Stone, IAEA, INDC(NDS)-0833, 2021, and for Bi arXiv:2503.19488). A site's number counts its element's sites in the structure's order. The gradients are calculated with harder PAW data than usual, which can change the gradients at elements other than Bi by about a tenth.", "Spin–orbit coupling is left out, which can move the gradients at and beside Bi. In our tests it moved some heavy elements' by next to nothing, and Bi's in Bi₂Se₃ by over half.", "The remaining notes are on the crystal's structure and ground state.", "With spin–orbit coupling a gap in r²SCAN is usually too narrow, so it needn't be nearer the real one than the gap without."], "caution": "Some of these results are doubtful; see the notes after them.", "values": {"sites": {"Ca": {"Vzz_1e21_V_per_m2": -2.68, "asymmetry": 0.16, "isotope": "43Ca", "quadrupole_coupling_size_MHz": 2.64, "highest_NQR_line_MHz": 0.564}, "Bi": {"Vzz_1e21_V_per_m2": -10.8, "asymmetry": 0.94, "Vzz_axis": "along a", "isotope": "209Bi", "quadrupole_coupling_size_MHz": 111, "highest_NQR_line_MHz": 17.0}, "Ga": {"Vzz_1e21_V_per_m2": 5.08, "asymmetry": 0.24, "isotope": "69Ga", "quadrupole_coupling_size_MHz": 21.0, "highest_NQR_line_MHz": 10.6}, "B1": {"Vzz_1e21_V_per_m2": -0.85, "asymmetry": 0.55, "isotope": "11B", "quadrupole_coupling_size_MHz": 0.834, "highest_NQR_line_MHz": 0.437}, "B2": {"Vzz_1e21_V_per_m2": -1.09, "asymmetry": 0.04, "isotope": "11B", "quadrupole_coupling_size_MHz": 1.06, "highest_NQR_line_MHz": 0.533}, "O1": {"Vzz_1e21_V_per_m2": 9.47, "asymmetry": 0.44, "isotope": "17O", "quadrupole_coupling_size_MHz": 5.86, "highest_NQR_line_MHz": 1.7}, "O2": {"Vzz_1e21_V_per_m2": 8.13, "asymmetry": 0.39, "isotope": "17O", "quadrupole_coupling_size_MHz": 5.03, "highest_NQR_line_MHz": 1.47}, "O3": {"Vzz_1e21_V_per_m2": 6.38, "asymmetry": 0.48, "isotope": "17O", "quadrupole_coupling_size_MHz": 3.95, "highest_NQR_line_MHz": 1.14}, "O4": {"Vzz_1e21_V_per_m2": 5.21, "asymmetry": 0.23, "isotope": "17O", "quadrupole_coupling_size_MHz": 3.23, "highest_NQR_line_MHz": 0.958}, "O5": {"Vzz_1e21_V_per_m2": 6.95, "asymmetry": 0.73, "isotope": "17O", "quadrupole_coupling_size_MHz": 4.3, "highest_NQR_line_MHz": 1.19}, "O6": {"Vzz_1e21_V_per_m2": 6.46, "asymmetry": 0.97, "isotope": "17O", "quadrupole_coupling_size_MHz": 4.0, "highest_NQR_line_MHz": 1.06}}}, "structure": {"cell": {"a": 10.483, "b": 10.482, "c": 4.794}, "sites": [["Ca", "4e", 0, 0.1622, 0], ["Bi", "4d", 0.3326, 0, 0.0084], ["Ga", "4c", 0.25, 0.25, 0.5054], ["B", "4d", 0.1311, 0, 0.4488], ["B", "4e", 0, 0.3646, 0.5611], ["O", "2a", 0, 0, 0.3476], ["O", "2b", 0, 0.5, 0.6568], ["O", "4d", 0.1448, 0, 0.7445], ["O", "4e", 0, 0.3501, 0.2695], ["O", "8f", 0.1146, 0.3068, 0.7131], ["O", "8f", 0.1923, 0.1141, 0.2986]], "relaxed_in": "r²SCAN", "starting_structure": "a calculated one from the Materials Project"}, "ground_state": {"method": "r²SCAN", "program": "dft", "energy_above_hull_meV_per_atom": 2, "magnetic_order": "none"}, "notes_on_the_results": {"notes": ["By Löwdin's projections, Bi's p orbital along the axis of Vzz holds 0.51 electrons, and the two across it 0.48 each on average. These counts move charge from anions to cations, so they compare only between sites with like neighbours, and to about 0.03 electron. In our tests an imbalance of under 0.2 electron followed the gradient poorly.", "Where the asymmetry is near 1, Vzz's sign and axis say little.", "The remaining notes are on the crystal's structure and ground state.", "Without spin–orbit coupling, a wide gap in r²SCAN of an oxide of Bi is typically within about 10% of the measured edge of absorption."]}, "run_times": {"this_property": ["r²SCAN single point with electric field gradients (24 atoms, 144 k-points, 800 eV cutoff): 90 s on 4 vCPUs (AMD EPYC).", "r²SCAN single point (24 atoms, 144 k-points): 50 s on 4 vCPUs (AMD EPYC).", "Together these used 9.3 vCPU-minutes."]}}